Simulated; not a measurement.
{"formula": "PaOIBr", "space_group": "R3m", "property": "one free layer's structure and bands, and the energy to peel it off the crystal", "method": {"name": "r²SCAN+rVV10", "program": "dft", "known_error": "Layers with moments or a Hubbard U are all but untested against measurement, and in our tests of r²SCAN+rVV10 on others its exfoliation energies lay within the wide scatter of measurements for three crystals and 35% under the one measurement for a fourth, and of gapless layers only graphene has been compared, whose work function it put 0.3 eV too low."}, "notes": ["A layer's two faces differ, and the crystal's layers all point one way, so the free layer's energy includes that of the field across it, which the crystal lacks.", "The layer is polar, so its work functions are for its lower face and then its upper one, by the heights in its structure.", "The layer's values leave out spin–orbit coupling.", "The free layer keeps the order of spins that it has within the crystal, and no other was tried.", "Without a Hubbard U, r²SCAN can turn an insulating oxide or halide with moments into a metal, so the real layer may have a gap.", "With f moments and little or no gap, the free layer can settle with other f orbitals filled than the crystal has, which isn't checked directly, and which probably made an exfoliation energy about 75% too large in one test.", "The shortest contact between the crystal's layers is I–Br.", "The layer was relaxed with about 14 Å of vacuum between its images, keeping its symmetry, and wasn't tested for distortions or unstable vibrations. Its cell is converged to about 0.3% by its stress, with any steps made between relaxations in fixed cells.", "The space group and the ground state are the bulk crystal's, as are the sizes of the errors in the later notes, though their warnings about the method hold for the layer too.", "The remaining notes are on the crystal's structure and ground state.", "Few compounds of Pa have been made, so a missing competing phase is likelier than usual.", "A partly filled 5f shell has several states in r²SCAN, and a calculation can end in one that is up to 0.1 eV per atom above the lowest, with another gap and another ranking of the magnetic orders.", "r²SCAN+rVV10 can give a metal moments that are too large, or that the real one lacks, and can choose the wrong order."], "caution": "The crystal's structure or ground state is in some doubt; see the notes after the results.", "values": {"exfoliation_energy_meV_per_Å2": 16.3, "exfoliation_energy_meV_per_atom": 53, "layer_band_gap_eV": 0.0, "layer_gap_of_one_spin_eV": 2.0, "layer_work_function_eV": [4.81, 4.48], "layer_step_in_vacuum_level_eV": 0.33, "layer_magnetic_order": "ferromagnetic", "layer_net_moment_μB_per_formula_unit": 1.0, "layer_thickness_between_outermost_nuclei_Å": 4.53, "layer_strain_when_freed_percent": 0.0, "layer_spacing_in_the_crystal_Å": 7.84, "shortest_contact_between_layers_Å": 4.0}, "structure": {"free_layer": {"layer_group_in_its_standard_setting": "p3m1", "cell": {"a": 3.867, "b": 3.867, "gamma": 120.0}, "columns": ["element", "x", "y", "height_Å", "moment_within_its_sphere_μB"], "atoms": [["Pa", 0.3333, 0.6667, -0.125, 0.64], ["O", 0.6667, 0.3333, -0.118, -0.03], ["I", 0.0, 0.0, 2.263, -0.01], ["Br", 0.0, 0.0, -2.263, 0.0]], "relaxed_in": "r²SCAN+rVV10"}, "bulk_crystal": {"cell": {"a": 3.867, "c": 23.521}, "sites": [["Pa", "3a", 0, 0, 0], ["O", "3a", 0, 0, 0.3332], ["I", "3a", 0, 0, 0.7678], ["Br", "3a", 0, 0, 0.5754]], "relaxed_in": "r²SCAN+rVV10", "starting_structure": "a calculated one from the Alexandria database"}}, "ground_state": {"method": "r²SCAN+rVV10", "program": "dft", "energy_above_hull_meV_per_atom": 2, "magnetic_order": "ferromagnetic", "kind_of_order_is_decided_in_this_method": false}, "notes_on_the_results": {"notes": ["The layer's bands touch or nearly do, so in this method any gap is under 0.05 eV.", "Those are one spin's bands, and the other spin has a gap.", "The remaining notes are on the crystal's structure and ground state.", "The ground state's moments on protactinium are the spins alone, without the orbital moments that spin–orbit coupling brings. The real moments on protactinium, and their order, may be quite different, or they may vanish.", "The magnetic order is undecided, since the lowest states are too close to rank with confidence.", "r²SCAN puts the filled 5f levels of protactinium too high and the empty ones too low, which can close a gap, and then makes its magnetic order unreliable. Such salts are usually insulators, so the real crystal may well have a gap.", "Spin–orbit coupling takes the ground state's density of states at the Fermi level from 0.03 to 0.08 per eV per atom."]}, "run_times": {"this_property": ["r²SCAN+rVV10 single point, 4 runs (4 atoms, 1,764 k-points, spin-polarised): 18 to 40 s each on 16 vCPUs (AMD EPYC), summing to 1.7 min.", "r²SCAN+rVV10 single point, 2 runs (4 atoms, spin-polarised, cell with vacuum): 17 s (64 k-points) and 27 s (196 k-points) on 4 vCPUs (Intel Xeon).", "r²SCAN+rVV10 relaxation in a fixed cell, 2 runs (4 atoms, 196 k-points, spin-polarised, cell with vacuum): 7 s (5 steps) and 14 s (6 steps) on 16 vCPUs.", "r²SCAN+rVV10 single point with band energies, 2 runs (4 atoms, 64 k-points, spin-polarised, cell with vacuum): 7 s (bands at 79 k-points) and 22 s (bands at 340 k-points) on 16 vCPUs (AMD EPYC).", "r²SCAN+rVV10 single point with band energies, 2 runs (4 atoms, 64 k-points, bands at 8 k-points, spin-polarised, cell with vacuum): 22 to 23 s each on 4 vCPUs (Intel Xeon).", "Together these used 46 vCPU-minutes."]}}